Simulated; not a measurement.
{"formula": "C14H6K2O18Tb2", "space_group": "P-1", "property": "point defect", "of": {"defect": "O vacancy", "site": ["O", "2i", 0.2089, 0.1383, 0.1853]}, "method": {"name": "r²SCAN+rVV10 supercell at one k-point, searched from several starting structures in PBEsol, corrected for its size, and set against HSE06's band edges", "program": "VASP 6.6.1, with our DFT code for the band edges and the permittivity, and pydefect 0.10.1 for the correction", "known_error": "Seven anion vacancies' levels were 0.6 eV from measured ones on average; formation energies were 0.5 eV off for Schottky and Frenkel pairs, nearly all in halides, and a like calculation of neutral oxygen vacancies was 0.8 eV off."}, "notes": ["Only the nearest neighbours are listed, so longer bonds may be left out.", "The remaining notes are on the crystal's structure and ground state.", "Tb is calculated as trivalent, with its 4f electrons held in the core, so their moment and levels are left out. Its PAW file is pslibrary's, regenerated with an added f projector that was set by agreement with VASP.", "Tb's filled 4f level can really lie above the anions' bands, and narrow the gap greatly.", "The gap in r²SCAN+rVV10 is usually too narrow, unless a real 4f level lies inside it."], "caution": "Some of these results are doubtful; see the notes after them.", "structure": {"cell": {"a": 6.619, "b": 7.488, "c": 10.797, "alpha": 100.44, "beta": 103.08, "gamma": 106.99}, "sites": [["K", "2i", 0.1317, 0.3765, 0.3966], ["Tb", "2i", 0.1313, 0.8463, 0.2467], ["H", "2i", 0.1344, 0.1754, 0.1102], ["H", "2i", 0.363, 0.2307, 0.2249], ["H", "2i", 0.4399, 0.7848, 0.9357], ["C", "2i", 0.0315, 0.4375, 0.045], ["C", "2i", 0.2964, 0.4799, 0.7259], ["C", "2i", 0.3682, 0.1316, 0.8067], ["C", "2i", 0.4004, 0.4858, 0.8671], ["C", "2i", 0.4346, 0.3246, 0.9042], ["C", "2i", 0.466, 0.6594, 0.964], ["C", "2i", 0.484, 0.0995, 0.5085], ["O", "2i", 0.0078, 0.2667, 0.9883], ["O", "2i", 0.1009, 0.5146, 0.1662], ["O", "2i", 0.1116, 0.3472, 0.6625], ["O", "2i", 0.1649, 0.0363, 0.7561], ["O", "2i", 0.2089, 0.1383, 0.1853], ["O", "2i", 0.3065, 0.1017, 0.4378], ["O", "2i", 0.3635, 0.759, 0.4089], ["O", "2i", 0.392, 0.6088, 0.6789], ["O", "2i", 0.4797, 0.9259, 0.2138]], "relaxed_in": "r²SCAN+rVV10", "starting_structure": "a measured one from the Crystallography Open Database"}, "values": {"stable_charges": null, "transition_levels": null, "formation_energy_with_fermi_level_at_valence_band_top_eV": null, "formation_energy_with_fermi_level_in_mid_gap_eV": null}, "ground_state": {"method": "r²SCAN+rVV10", "program": "our DFT code", "energy_above_hull_meV_per_atom": 98, "magnetic_order_without_4f_moments": "none"}, "notes_on_the_results": {"notes": ["Charges from +2 to −2 were calculated, in a supercell of 126 atoms whose images lie 11.3 Å apart. There, at one mean-value k-point, away from Γ, VASP relaxed 17 defect structures with PBEsol, and then, with r²SCAN+rVV10, the best at each charge that the defect held. A relaxation stops, often at its first step in the second functional, once it is predicted to gain under 4 meV more in the first or 8 meV in the second, and that gain is counted. One that runs out of steps may have up to 50 meV left. The size correction (after Kumagai and Oba) uses a static permittivity of 4.5 to 9.1 by axis. Of three sites it is on the one that is lowest at a charge of 0, by 1.01 and 1.22 eV in PBEsol. Its other charges were started only there, and on another site its levels may differ. Of the nine sites that O has, only three were calculated.", "The band edges are HSE06's, by our DFT code, 4.5 eV apart. Aligned by the mean electrostatic potential, HSE06's valence-band top lies 0.59 eV below r²SCAN+rVV10's, and its conduction-band bottom 0.48 eV above r²SCAN+rVV10's, whose gap is 3.46 eV with the supercell's settings. The 4f electrons of Tb are held in the core, so any band edge, level or trapping that they would bring is left out. Unless it is said below, a deep level stays put while those edges move, so its depth changes by that edge's shift.", "The defect's levels aren't settled, since at a charge of +2 a run didn't finish or didn't settle.", "The study goes on without counting those runs of the defect, so none of the numbers below is settled. As the Fermi level rises through the gap, the defect's charge goes from +2 to 0. (+2/0) lies 2.07 eV above the valence-band top and 2.46 eV below the conduction-band bottom. It takes more than one electron at once (negative U), and there the charge +1 lies 0.39 eV higher.", "At a charge of 0, its 2 nearest H (at first 0.99 Å away) move about 0.55 Å inwards, and two H have formed a bond of 0.75 Å. At a charge of +2, one H atom nearby moves 1.7 Å away from the site, and then has 1 O at 1.02 Å, while one other H atom moves 1.3 Å away from the site, and 4 atoms have between them formed 2 H–O bonds of 1.02 Å.", "Formation energy, not settled: 1.75 eV with the Fermi level in mid-gap (−2.39 eV at the valence-band top and 1.75 eV at the conduction-band bottom), with a chemical potential, counted from the element at 0 K, of −2.08 eV for O, in equilibrium with elemental C, solid CO₂ from the Materials Project and solid H₂O from the Materials Project. By these energies the crystal can't form from H₂ and O₂ at 1000 K and 1 bar (−0.71 eV for H and −1.10 eV for O), so, of the growths that its competing phases allow, the one that needs the least of those gases is taken, whether or not it is the best. Where the energy is below zero, the defect would form until it had moved the Fermi level. The competing phases have Tb only as trivalent, so a real phase with another valence could raise the defect's least cost. These energies put the crystal 98 meV per atom above its competing phases of other formulas, so it is taken as level with them, which narrows the chemical potentials' range or fixes them.", "At a charge of +1 the defect can capture a hole from the valence-band top, which frees 2.45 eV. Its luminescence isn't settled, since its levels aren't, so these numbers are only for information. The atoms then move, by 3.4 amu^½ Å in mass-weighted distance, and give 1.06 eV to phonons, so the emission peaks at 1.39 eV. Of that relaxation, 0.29 eV is the correction for the cell's size, mostly for the ions' polarisation beyond it. The motion and its forces are only those within the cell. By the forces that set off that motion, the phonons' mean energy is 148 meV, and so the Huang–Rhys factor is 7.2. That makes the band 0.93 eV wide at half its height in the cold, and 0.94 eV at 300 K. The two states' parabolas cross 0.46 eV up, which is the classical barrier to capture without light. Any error in HSE06's gap passes into these energies. This capture is at the level (+2/+1), 2.45 eV above the valence-band top and 2.07 eV below the conduction-band bottom. That isn't among the levels above, since the state at a charge of +1 misses being stable by 0.39 eV where it comes nearest. In that state, with one unpaired electron and 61% of the atoms' spin on two C and one O, one H atom nearby moves 1.6 Å away from the site, and then has 1 O at 1.03 Å, while one other H atom moves 1.2 Å away from the site, and 4 atoms have between them formed 2 H–O bonds of 0.98 to 1.03 Å.", "At a charge of +2 at least one starting structure didn't settle, or rearranged the whole cell, and is left out. A real Tb ion may take a hole itself, and turn tetravalent, so a state or level that has holes on other atoms may not be real."]}, "run_times": {"this_property": ["Our DFT code, r²SCAN single point, 2 runs (42 atoms): 6 s (24 k-points) and 17 s (96 k-points) on 16 vCPUs (Intel Xeon).", "Our DFT code, r²SCAN single point with band energies, 3 runs (42 atoms): from 13 s (60 k-points, bands at 4 k-points) to 24 s (24 k-points, bands at 91 k-points) on 16 vCPUs (Intel Xeon), summing to 52 s.", "Our DFT code, HSE06 single point with band energies (42 atoms, 18 k-points, bands at 3 k-points): 8.4 min on 16 vCPUs (Intel Xeon).", "Our DFT code, r²SCAN DFPT Γ-point phonons, permittivity and Born charges with their ground state (42 atoms, 24 k-points, 128-point k-mesh for the field's response in a reduced basis): 55 min on 16 vCPUs (Intel Xeon).", "pydefect, finite-size charge corrections, 14 runs: 2 to 3 s each on 4 vCPUs, summing to 31 s.", "Its runs, timed or not, include those on the perfect crystal, and any on an element, but not those behind its hull of competing phases."]}}